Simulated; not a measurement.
{"formula": "C16H14OS", "space_group": "Pc", "property": "orbital make-up of the electronic states", "method": {"name": "r²SCAN+rVV10, with Löwdin's projections of the states", "program": "our DFT code", "known_error": "In our tests on 61 crystals, our DFT code and VASP agreed within 0.05 eV on a centre and 1 point on a share nine times in ten, but another choice of orbitals often changes a share by 10 to 60% of itself, and typically moves a centre by 0.1 eV, or by 0.3 for an early metal's d and 0.7 for a metal's p."}, "notes": ["Our DFT code projects the states on free atoms' orbitals, made orthogonal by Löwdin's method, and our own script averages over energy, so counts and shares are approximate.", "A shell's centre is the mean energy of the middle 80% of its filled states, over all its element's atoms, and its marks are the means around their 10% and 90% points. Its count includes its share of the bonds, so a formally empty shell has one too.", "What a shell has below the lowest energy that is counted, as in the 2s bands of N, O and F, is left out, so its count can be short.", "Energies are from the valence-band top, and states are counted down to −12 eV. A shell may have gaps between its marks, so its centre is a mean and needn't be a level. Weight in a distant band can pull a mark far out, and the centre too.", "The shares of the highest filled and the lowest empty state are means over any states that are degenerate with them. Those within 0.3 eV can differ, since a flatter band nearby can outweigh that state.", "The rest of the states lies in shells that aren't named, such as most elements' outer s, or in no orbital, as between the atoms.", "The remaining notes are on the crystal's structure and ground state.", "In a crystal of molecules, the gap in r²SCAN+rVV10 was typically 35 to 45% narrower than by G₀W₀ in our tests."], "values": {"filled_shells": {"C 2p": {"electrons_per_atom": 2.9, "centre_eV": -4.84, "lower_mark_eV": -9.3, "upper_mark_eV": -1.0}, "H 1s": {"electrons_per_atom": 0.7, "centre_eV": -5.78, "lower_mark_eV": -10.0, "upper_mark_eV": -3.0}, "O 2p": {"electrons_per_atom": 4.2, "centre_eV": -4.66, "lower_mark_eV": -8.2, "upper_mark_eV": -1.2}, "S 3p": {"electrons_per_atom": 3.8, "centre_eV": -3.39, "lower_mark_eV": -7.1, "upper_mark_eV": -0.2}}, "shares_within_0.3_eV_of_the_valence_band_top_percent": {"C 2p": 69, "S 3p": 15, "O 2p": 11, "H 1s": 3, "the rest": 1}, "shares_within_0.3_eV_of_the_conduction_band_bottom_percent": {"C 2p": 87, "S 3p": 5, "H 1s": 1, "the rest": 7}, "shares_of_the_highest_filled_state_percent": {"C 2p": 66, "S 3p": 15, "O 2p": 13, "H 1s": 4, "the rest": 1}, "shares_of_the_lowest_empty_state_percent": {"C 2p": 86, "S 3p": 5, "H 1s": 1, "the rest": 7}}, "structure": {"cell": {"a": 7.876, "b": 10.598, "c": 7.823, "beta": 111.31}, "sites": [["C", "2a", 0, 0.0202, 0], ["C", "2a", 0.05, 0.3766, 0.6066], ["C", "2a", 0.0631, 0.2544, 0.1853], ["C", "2a", 0.1766, 0.0665, 0.0853], ["C", "2a", 0.2107, 0.1827, 0.1805], ["C", "2a", 0.3399, 0.3294, 0.8329], ["C", "2a", 0.4011, 0.2131, 0.2578], ["C", "2a", 0.4672, 0.3316, 0.3667], ["C", "2a", 0.5043, 0.1231, 0.2184], ["C", "2a", 0.6705, 0.347, 0.4486], ["C", "2a", 0.7593, 0.4402, 0.386], ["C", "2a", 0.776, 0.2698, 0.5918], ["C", "2a", 0.8566, 0.0925, 0.0092], ["C", "2a", 0.8879, 0.2094, 0.0993], ["C", "2a", 0.9464, 0.4557, 0.4647], ["C", "2a", 0.9645, 0.2828, 0.6712], ["H", "2a", 0.0408, 0.2206, 0.7822], ["H", "2a", 0.0863, 0.3449, 0.2542], ["H", "2a", 0.3338, 0.2278, 0.8065], ["H", "2a", 0.2946, 0.3487, 0.9468], ["H", "2a", 0.4062, 0.4126, 0.2787], ["H", "2a", 0.4099, 0.3341, 0.4755], ["H", "2a", 0.4795, 0.3622, 0.8679], ["H", "2a", 0.6508, 0.1222, 0.2589], ["H", "2a", 0.6816, 0.5021, 0.2742], ["H", "2a", 0.7105, 0.1971, 0.644], ["H", "2a", 0.7178, 0.0586, 0.9448], ["H", "2a", 0.7738, 0.2656, 0.102], ["H", "2a", 0.9762, 0.0694, 0.4283], ["H", "2a", 1.0138, 0.4706, 0.9172], ["O", "2a", 0.2332, 0.3983, 0.6737], ["S", "2a", 0.3787, -0.001, 0.0897]], "relaxed_in": "r²SCAN+rVV10", "starting_structure": "a measured one from the Crystallography Open Database"}, "ground_state": {"method": "r²SCAN+rVV10", "program": "our DFT code", "energy_above_hull_meV_per_atom": 166, "magnetic_order": "none"}, "notes_on_the_results": {"notes": ["The remaining notes are on the crystal's structure and ground state.", "Its volume ends 7% smaller than in the measured structure from which it began. The calculation leaves out thermal and zero-point expansion."]}, "run_times": {"this_property": ["Our DFT code, r²SCAN+rVV10 single point with density of states (64 atoms, 48 k-points, 384-point k-mesh for the density of states): 3.3 min on 16 vCPUs (AMD EPYC)."]}}